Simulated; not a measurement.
{"material": "amorphous Si₆₃Ca₁₄Zn₁₂Zr₁₁ oxide", "nominal_atomic_percent": {"Ca": 5.11, "O": 63.5, "Si": 22.99, "Zn": 4.38, "Zr": 4.01}, "how_its_cells_were_made": "The learned potential PET-MAD-S 1.6 cooled 6 melts of about 100 atoms (starting temperature 3500 to 4200 K) at 78 to 92 K/ps, with its pressure corrected to DFT's, to 45% of their starting temperature, and then to 300 K in a few ps. VASP, in r²SCAN+rVV10 without spin, then relaxed each glass's atoms and volume at 0 K. Springs kept the hot anions from pairing. So fast a quench leaves more disorder than a real glass has, and the composition may really crystallise or unmix.", "cell": "Number 5 of 6. One cell's values scatter about the glass's.", "atoms_in_the_cell": {"Ca": 5, "O": 63, "Si": 23, "Zn": 4, "Zr": 4}, "structure": {"method": "A learned potential's quench, last relaxed in r²SCAN+rVV10 by our DFT code.", "cubic_cell_side_angstrom": 11.357, "positions_angstrom": {"Ca": [[11.18, 0.54, 10.0], [10.38, 6.31, 7.57], [0.22, 9.38, 6.6], [4.06, 2.09, 4.85], [6.47, 8.65, 6.27]], "O": [[10.75, 10.92, 0.79], [5.54, 1.92, 6.99], [2.18, 7.89, 3.82], [9.88, 9.68, 9.5], [8.26, 1.65, 6.79], [8.78, 6.28, 0.51], [0.06, 10.57, 4.71], [8.48, 3.1, 2.08], [7.04, 10.88, 5.8], [5.9, 1.91, 2.39], [7.17, 7.66, 2.01], [4.97, 11.03, 8.38], [2.65, 7.87, 1.06], [7.13, 3.98, 6.83], [4.04, 9.18, 5.15], [1.03, 9.55, 2.16], [8.51, 0.57, 2.03], [7.5, 6.17, 9.47], [9.94, 6.98, 9.71], [0.37, 1.07, 3.08], [6.91, 5.08, 1.94], [6.84, 9.89, 3.2], [4.6, 0.6, 0.64], [9.36, 9.17, 2.7], [9.63, 2.07, 11.28], [6.69, 2.35, 4.77], [10.53, 7.55, 5.68], [5.64, 8.48, 8.35], [1.59, 2.88, 7.85], [2.13, 7.88, 6.52], [4.91, 9.55, 10.58], [2.57, 0.04, 4.37], [7.32, 10.27, 9.17], [0.43, 8.16, 8.54], [4.91, 6.49, 2.72], [5.1, 4.47, 9.17], [8.99, 0.35, 4.55], [0.8, 0.27, 7.96], [6.39, 5.47, 4.68], [3.21, 1.08, 6.99], [9.33, 10.74, 7.26], [6.09, 6.38, 7.05], [1.09, 1.61, 5.64], [5.0, 0.15, 4.22], [4.83, 3.2, 0.17], [8.02, 7.96, 4.53], [8.59, 5.91, 6.04], [0.92, 5.32, 8.53], [9.39, 4.46, 10.0], [9.59, 6.03, 3.63], [3.61, 6.94, 9.41], [0.24, 3.06, 10.0], [4.2, 1.97, 9.3], [10.66, 4.3, 0.94], [8.44, 8.35, 7.58], [3.62, 9.74, 2.63], [4.43, 4.1, 3.91], [2.68, 3.93, 10.06], [3.96, 6.49, 5.17], [0.11, 8.52, 11.23], [7.06, 1.78, 0.13], [5.56, 6.66, 0.09], [1.67, 10.65, 11.01]], "Si": [[5.53, 1.84, 0.78], [8.81, 5.97, 10.32], [1.38, 3.89, 9.1], [1.59, 1.4, 7.19], [4.83, 5.64, 4.1], [8.4, 1.87, 1.03], [10.81, 8.34, 9.79], [10.35, 3.54, 10.94], [4.52, 1.14, 7.98], [6.94, 2.47, 6.36], [3.85, 10.42, 4.08], [0.62, 9.88, 0.61], [7.03, 5.44, 6.19], [6.12, 6.48, 1.59], [1.0, 0.5, 4.43], [8.48, 0.17, 6.11], [9.28, 6.95, 4.92], [5.72, 9.82, 9.2], [3.03, 7.83, 5.21], [4.23, 3.45, 10.03], [8.64, 9.68, 8.38], [7.87, 8.67, 3.03], [2.4, 8.65, 2.4]], "Zn": [[2.08, 7.03, 8.34], [6.34, 3.64, 3.13], [3.53, 10.75, 11.21], [3.95, 7.78, 11.12]], "Zr": [[6.96, 0.44, 3.66], [9.08, 5.05, 2.0], [10.26, 10.97, 2.84], [5.55, 6.43, 9.07]]}}, "density": {"method": "The volume that VASP's r²SCAN+rVV10 gave after the learned potential's quench.", "known_error": "It was 4% from the measured density (root mean square) in 45 oxide glasses and dense films.", "g_per_cm3": 2.81}, "thermal_conductivity": {"method": "Calculated by the harmonic theory of Allen and Feldman, in r²SCAN+rVV10 without spin, by our plane-wave PAW DFT code. That relaxed the cell's atoms again at its volume, to 0.003 eV/Å, and found its force constants by perturbation theory, at 500 eV and Γ. They were interpolated to 4×4×4 wavevectors, with the long-ranged forces of the Born charges. A mode's diffusivity sums its couplings to the others by the heat flux, and we gave that sum's delta function a Gaussian's standard deviation of 1.4 meV, which is four spacings of the lower half of the modes. The modes have Bose–Einstein statistics, and the structure is frozen at every temperature. Anharmonicity, the long free paths of sound waves, any electrons' heat and a film's interfaces are left out.", "known_error": "It usually reads low, and it failed its check on films. For about 55 bulk oxide glasses at room temperature, it gave a median 0.8 of the measured value, and 0.65 to 1.1 for eight in ten. About a quarter of those were measured as diffusivities, which we multiplied by our own heat capacities. For 19 oxide and nitride films the median was 0.8 too, but that range was 0.5 to 1.6, and it predicted the changes between one laboratory's films no better than assuming none. In–Zn and In–Ga–Zn oxides read 0.45 to 0.75, and no oxide of Hf or Zr could be checked. Other temperatures are nearly unchecked, and the cold values can be much lower still, as Si₃N₄'s was at 100 K.", "at_300_k_w_per_m_k": 0.686, "along_x_y_and_z_at_300_k_w_per_m_k": [0.706, 0.681, 0.67], "by_temperature_w_per_m_k": {"100 K": 0.381, "150 K": 0.503, "200 K": 0.584, "250 K": 0.642, "300 K": 0.686, "400 K": 0.746, "500 K": 0.784, "600 K": 0.809}}, "dielectric_response": {"method": "Perturbation theory in r²SCAN+rVV10 by our DFT code, on a shifted 2×2×2 mesh, with the ions' part from the harmonic modes at Γ. One soft mode can dominate that part in a cell.", "known_error": "These weren't themselves checked against measurements. In 356 oxide cells both constants were a median 2% above those of a method in VASP, whose static constant erred by about 25% against measured oxides. That one was 1.6 to 1.8 times too high for five of nine films with much La or Zr, and only 0.4 to 0.6 of the four highest measured constants, those of Nb₂O₅, SrTa₂O₆, LaLuO₃ and a bismuth borate.", "electronic_dielectric_constant": 2.52, "static_dielectric_constant": 7.22, "mean_born_charges_e": {"Ca": 2.4, "O": -1.77, "Si": 3.19, "Zn": 2.02, "Zr": 4.46}}, "run_times": ["r²SCAN+rVV10 relaxation, perturbation theory with a field and Allen–Feldman sums in our DFT code (99 atoms): 458 s on 16 vCPUs (AMD EPYC)."]}